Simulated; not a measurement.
{"formula": "Ru2TiSn", "space_group": "Fm-3m", "property": "relaxed structure and ground state", "method": {"name": "RPBE", "program": "dft", "in_general": "The crystal is relaxed with density functional theory in a plane-wave PAW code, using RPBE, a GGA functional, with spin. DFT starts from a learned potential's guess (PET-MAD or PET-OMat) where that lies near the starting structure, and from the starting structure too where the guess goes far. A few collinear magnetic orders are tried wherever a moment survives, and the relaxation keeps the starting symmetry unless such an order lowers it. All this is at 0 K, for perfectly ordered crystals, without zero-point energy, spin–orbit coupling, a Hubbard U or long-range dispersion forces."}, "values": {"volume_Å3_per_atom": 15.87, "density_g_per_cm3": 9.64, "formation_energy_eV_per_atom": -0.534, "band_gap_eV": 0.0, "magnetic_order": "none"}, "structure": {"cell": {"a": 6.333}, "sites": [["Ru", "8c", 0.25, 0.25, 0.25], ["Ti", "4a", 0, 0, 0], ["Sn", "4b", 0.5, 0.5, 0.5]], "relaxed_in": "RPBE", "starting_structure": "a calculated one from the Materials Cloud three-dimensional crystals database, as copied in the data set Massive Atomic Diversity", "before_relaxation": {"space_group": "Fm-3m", "cell": {"a": 6.216}, "sites": [["Ru", "8c", 0.25, 0.25, 0.25], ["Ti", "4a", 0, 0, 0], ["Sn", "4b", 0.5, 0.5, 0.5]]}}, "notes_on_the_results": {"notes": ["Relaxed Ru₂TiSn: space group Fm-3m, 4 atoms in the primitive cell, 15.87 Å³ per atom, 9.64 g/cm³", "Neighbours: Ru has 4 Sn at 2.74 Å, 4 Ti at 2.74 Å and 6 Ru at 3.17 Å. Ti has 8 Ru at 2.74 Å and 6 Sn at 3.17 Å. Sn has 8 Ru at 2.74 Å and 6 Ti at 3.17 Å.", "Formation energy: −0.534 eV per atom, from hcp Ru (space group P6_3/mmc), hcp Ti (space group P6_3/mmc) and grey Sn (space group Fd-3m).", "Magnetism: no moments. No lower state came from starting with parallel spins.", "Band gap (RPBE): none, or under 0.05 eV, as the valence and conduction bands touch or nearly do. The density of states at the Fermi level, averaged over about 0.1 eV, is 0.03 per eV per atom."]}, "run_times": {"this_calculation": ["RPBE single point, 4 runs (4 atoms): from 4 s (8×8×8 k-mesh, spin-polarised, light settings) to 5 s (8×8×8 k-mesh, light settings) on 4 vCPUs (Intel Xeon), summing to 19 s.", "RPBE relaxation, 2 runs (4 atoms): 7 s (9×9×9 k-mesh, 5 steps) and 9 s (15×15×15 k-mesh, 2 steps) on 4 vCPUs (Intel Xeon).", "RPBE single point with band energies, 3 runs (4 atoms, 9×9×9 k-mesh): from 5 s (bands at 132 k-points) to 9 s (bands at 376 k-points) on 4 vCPUs (Intel Xeon), summing to 19 s.", "Together these used 3.6 vCPU-minutes."]}}